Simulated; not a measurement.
{"formula": "NaNpMo2O8", "space_group": "I-4", "property": "Bader charges", "method": {"name": "r²SCAN+U (U = 1 eV on Np and 2.7 eV on Mo), with Bader's analysis of the density", "program": "our DFT code", "known_error": "In our tests on over 100 crystals, our DFT code's and VASP's mean charges of an element differed by 0.01 e in the median, and by about 0.3 e at most, in perchlorates, where our DFT code's match a calculation with all the electrons."}, "notes": ["A Bader charge is not an oxidation state: in a salt it's usually smaller, and in an alloy it also counts how the atoms share the space.", "Our own script averages the atoms' charges, and gives any maximum of the density on a bond between two like atoms of a non-metal or metalloid to those atoms.", "The values leave out spin–orbit coupling.", "The remaining notes are on the crystal's structure and ground state.", "The ground state's moments on neptunium are the spins alone, without the orbital moments that spin–orbit coupling brings. The real moments on neptunium, and their order, may be quite different, or they may vanish.", "With spin–orbit coupling a gap in r²SCAN+U is usually too narrow, so it needn't be nearer the real one than the gap without.", "r²SCAN+U can choose the wrong magnetic order, or give one to a crystal that really has none."], "caution": "The crystal's structure or ground state is in some doubt; see the notes after the results.", "structure": {"cell": {"a": 5.297, "c": 11.482}, "sites": [["Na", "2a", 0, 0, 0], ["Np", "2c", 0, 0.5, 0.25], ["Mo", "2b", 0, 0, 0.5], ["Mo", "2d", 0, 0.5, 0.75], ["O", "8g", 0.1444, 0.2373, 0.4129], ["O", "8g", 0.1534, 0.74, 0.8323]], "relaxed_in": "r²SCAN+U (U = 1 eV on Np and 2.7 eV on Mo)", "starting_structure": "a calculated one from the Open Quantum Materials Database"}, "values": {"mean_charges_e": {"Na": 0.91, "Np": 2.34, "Mo": 2.79, "O": -1.1}, "mean_basin_volumes_Å3": {"Na": 8.4, "Np": 17.8, "Mo": 9.8, "O": 14.4}}, "ground_state": {"method": "r²SCAN+U", "program": "our DFT code", "energy_above_hull_meV_per_atom": 3, "magnetic_order": "ferromagnetic"}, "notes_on_the_results": {"notes": ["The remaining notes are on the crystal's structure and ground state.", "An order of the f orbitals strains the crystal by up to 0.4% and shifts atoms by up to 0.02 Å, which is averaged out in the structure that is given."]}, "run_times": {"this_property": ["Our DFT code, r²SCAN+U single point with Bader charges (12 atoms, 288 k-points, spin-polarised): 52 s on 16 vCPUs (Intel Xeon)."]}}